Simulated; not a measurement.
{"formula": "C4H2N5NaO", "space_group": "P2_1/c", "property": "refractive index and optical absorption", "method": {"name": "r²SCAN+rVV10 by independent particles, moved to HSE06's gap, without excitons, local fields, phonons or spin–orbit coupling", "program": "dft", "known_error": "In our tests on 54 crystals with direct gaps over 1.2 eV, it missed the refractive index measured below the gap by 3% on average, while Abbe numbers were about a quarter too high, and absorption near the edge was often only half the measured."}, "notes": ["Local fields would lower the index and the absorption most for light polarised perpendicular to its layers. In our tests on four layered semiconductors, that index less the one within the layers was 0.2 to 0.6 too high, so a large birefringence may be half the real one, and a small one many times too small or of the wrong sign.", "Coordinates of k are in the reciprocal axes of the conventional cell.", "The remaining notes are on the crystal's structure and ground state.", "The gap in r²SCAN+rVV10 is typically 20 to 30% too narrow, by our tests."], "structure": {"cell": {"a": 3.569, "b": 20.327, "c": 9.602, "beta": 97.94}, "sites": [["Na", "4e", 0.1497, 0.1215, 0.1951], ["C", "4e", 0.0269, 0.1306, 0.7035], ["C", "4e", 0.0873, 0.1263, 0.5622], ["C", "4e", 0.111, 0.0853, 0.8133], ["C", "4e", 0.2661, 0.0219, 0.8105], ["O", "4e", 0.3789, 0.6935, 0.3482], ["N", "4e", 0.0094, 0.113, 0.9303], ["N", "4e", 0.1231, 0.684, 0.7416], ["N", "4e", 0.1298, 0.6718, 0.6069], ["N", "4e", 0.1416, 0.1224, 0.4466], ["N", "4e", 0.3911, 0.5304, 0.3057], ["H", "4e", 0.3025, 0.7365, 0.3074], ["H", "4e", 0.3457, 0.6978, 0.4472]], "relaxed_in": "r²SCAN+rVV10", "starting_structure": "a measured one from the Crystallography Open Database"}, "values": {"refractive_index_at_long_wavelengths": 1.68, "electronic_permittivity": 2.84, "refractive_index_at_589_nm": 1.72, "refractive_index_at_589_nm_by_polarisation": {"nearly perpendicular to the bc plane": 1.49, "along b": 1.8, "at 10° from c": 1.86}, "birefringence_at_long_wavelengths": 0.336, "birefringence_at_589_nm": 0.368, "abbe_number": 24, "onset_of_direct_absorption_at_1_per_μm_eV": 5.13, "onset_above_band_gap_eV": 0.08, "onset_of_direct_absorption_at_10_per_μm_eV": 5.16, "direct_absorption_at_589_nm_per_μm": 0, "efficiency_of_an_ideal_solar_cell_0.5_μm_thick_by_direct_absorption_percent": 0.0}, "ground_state": {"method": "r²SCAN+rVV10", "program": "dft", "energy_above_hull_meV_per_atom": 321, "magnetic_order": "none"}, "notes_on_the_results": {"notes": ["Every transition is moved up by 0.87 eV, which makes the least direct gap 5.13 eV, as in HSE06. The band gap in HSE06 is 5.05 eV, and without phonons nothing is absorbed between the two.", "The transition across r²SCAN+rVV10's least direct gap, at a point near k = (0.03, 0.08, 0.28), is weak: its Kane energy 2|p|²/m is 0.05 eV, as a mean over polarisations. Several states lie at each end, and the Kane energy is summed over those at one end. The first transition at that point whose mean Kane energy is 1 eV or more lies 0.08 eV higher. But absorption is strong just above that gap, so the transition across the least direct gap doesn't describe the edge.", "The polarisations' onsets lie close together: their spread, from where one reaches 1 per μm to where all do, is 0.05 eV.", "Up to 12 eV, the mean ε₂, smoothed, has 5 peaks, of which the lowest in energy and the most prominent are 5.8 at 5.3 eV, 5.8 at 6.4 eV, 3.4 at 7.4 eV and 3.8 at 9.4 eV.", "The onsets share the error of HSE06's gap. In our tests on crystals other than halides to which it gave 4 to 6 eV, HSE06 missed 14 measured band gaps by 0.4 eV on average, nearly always too narrow, and 28 edges of absorption by as much, either way."]}, "run_times": {"this_property": ["HSE06 single point with band energies (52 atoms, 10 k-points, bands at 8 k-points): 37 s on 32 vCPUs (AMD EPYC).", "r²SCAN+rVV10 single point with independent-particle optics, 2 runs (52 atoms, 24 k-points): 36 s (1 k-point for the optics, 87 empty bands) and 5.9 min (150 empty bands) on 16 vCPUs (AMD EPYC).", "Together these used 2.1 vCPU-hours."]}}